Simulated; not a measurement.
{"formula": "BaGe4O9", "space_group": "P321", "property": "point defect", "of": {"defect": "interstitial Ba"}, "method": {"name": "r²SCAN supercell at one k-point, searched from several starting structures in PBEsol, relaxed in VASP, given its energies by single points in our DFT code, corrected for its size, and set against HSE06's band edges", "program": "VASP 6.6.1 for the supercells' structures, with our DFT code for their energies, our DFT code for the band edges and the permittivity, and pydefect 0.10.1 for the correction", "known_error": "This sort of defect wasn't checked systematically, but donors' levels deeper than 0.1 eV were 0.4 eV from measured ones on average, and anion vacancies' 0.6 eV; formation energies were 0.5 eV off for Schottky and Frenkel pairs, nearly all in halides, and a like calculation of neutral oxygen vacancies was 0.8 eV off. All those tests but the oxygen vacancies' had VASP's energies for the supercells, and not our DFT code's. The cells weren't relaxed again in our DFT code, which would usually change the energies only slightly."}, "notes": ["Charges from +2 to 0 were calculated, in a supercell of 84 atoms whose images lie 9.5 Å apart. There, at one mean-value k-point, away from Γ, VASP relaxed seven defect structures with PBEsol, and then, with r²SCAN, the best at each charge that the defect held. A relaxation stops, often at its first step in the second functional, once it is predicted to gain under 4 meV more in the first or 8 meV in the second, and that gain is counted. One that runs out of steps may have up to 50 meV left. The size correction (after Kumagai and Oba) uses a static permittivity of 9.8 to 12.0 by axis.", "Only its likeliest places were calculated, so a lower one may have been missed. Only the nearest neighbours are listed, so longer bonds may be left out. HSE06 often makes so wide a gap too narrow, by a few tenths of an eV or, in the widest, by over 2 eV, so levels may lie further from one edge or both than is given, and one just inside the true gap may be missed. The edges' error also passes into the formation energies of charged states, and of those with a shallow or localised carrier.", "The remaining notes are on the crystal's structure and ground state.", "The gap in r²SCAN is typically 20 to 30% too narrow, by our tests."], "caution": "Some of these results are doubtful; see the notes after them.", "structure": {"cell": {"a": 11.649, "c": 4.755}, "sites": [["Ba", "3e", 0.332, 0, 0], ["Ge", "1a", 0, 0, 0], ["Ge", "2d", "1/3", "2/3", 0.1011], ["Ge", "3f", 0.821, 0, 0.5], ["Ge", "6g", 0.1498, 0.6625, 0.5916], ["O", "3f", 0.5179, 0, 0.5], ["O", "6g", 0.0636, 0.1519, 0.2352], ["O", "6g", 0.1115, 0.7868, 0.6916], ["O", "6g", 0.182, 0.5885, 0.8753], ["O", "6g", 0.2501, 0.5137, 0.3256]], "relaxed_in": "r²SCAN", "starting_structure": "a calculated one from the Materials Project"}, "values": {"host_band_gap_eV": 5.2, "stable_charges": null, "transition_levels": [{"charges": "+2/+1", "above_valence_band_eV": null, "below_conduction_band_eV": null}, {"charges": "+1/0", "above_valence_band_eV": null, "below_conduction_band_eV": null}], "formation_energy_with_fermi_level_at_valence_band_top_eV": {"+2": -4.0, "+1": null, "0": 4.4}, "formation_energy_with_fermi_level_in_mid_gap_eV": 1.19, "growth_for_these_energies": {"favours_the_defect": "most", "chemical_potentials_from_elements_at_0_K_eV": {"Ba": -4.08}, "in_equilibrium_with": ["elemental Ge", "solid BaGeO₃ from OQMD"]}, "opposite_growth": {"chemical_potentials_from_elements_at_0_K_eV": {"Ba": -6.44}, "in_equilibrium_with": ["O₂ gas at 1000 K and 1 bar", "solid GeO₂ from the Materials Project"], "adds_to_formation_energy_eV": 2.36}, "unpaired_electrons": {"+2": 0, "+1": 1, "0": 0}}, "ground_state": {"method": "r²SCAN", "program": "our DFT code", "energy_above_hull_meV_per_atom": 0, "magnetic_order": "none"}, "notes_on_the_results": {"notes": ["Aligned by the mean electrostatic potential, HSE06's valence-band top lies 0.82 eV below r²SCAN's, and its conduction-band bottom 0.34 eV above r²SCAN's, whose gap is 4.04 eV with the supercell's settings. Unless it is said below, a deep level stays put while those edges move, so its depth changes by that edge's shift.", "The formation energies and levels are from single points in our DFT code with r²SCAN, at the same k-point, on the structures that VASP relaxed: the perfect cell's and the defect's at charges of +2, +1 and 0, and also as the trapped electron distorts it. The elements' energies are our DFT code's too, as the chemical potentials are. The structures, the spins, the orbitals that decide which states count and the relaxation that follows a capture are VASP's. So are r²SCAN's own gap and band edges above.", "At a charge of +2, it has 8 O at 2.51 to 2.91 Å. At a charge of 0, it has 9 O at 2.57 to 3.02 Å and 1 Ge at 3.07 Å, and one O atom has moved 1.1 Å towards it. At a charge of +1 the defect has the localised electron. 40% of its orbital is on one Ge, with 36% in all on three O nearby. The Ge's 5 bonds to O, of 1.78 to 2.10 Å, lengthen by between 0.03 and 0.34 Å. The Ge moves 0.27 Å relative to those neighbours. Another bond of 2.23 Å, between one Ge and one O, shortens by 0.24 Å.", "From its element at 0 K, whatever else that would form, it costs 4.08 eV less.", "The following capture's numbers are only for information, and aren't settled, since the energy of one of its two charges isn't. At a charge of +1 the defect can capture a hole from the valence-band top, which frees 4.16 eV. The atoms then move, by 5.0 amu^½ Å in mass-weighted distance, and give 2.00 eV to phonons, so the emission peaks at 2.16 eV. Of that relaxation, 0.44 eV is the correction for the cell's size, mostly for the ions' polarisation beyond it. The motion and its forces are only those within the cell. By the forces that set off that motion, the phonons' mean energy is 55 meV, and so the Huang–Rhys factor is 36. That makes the band 0.78 eV wide at half its height in the cold, and 0.88 eV at 300 K. The two states' parabolas cross 0.59 eV up, which is the classical barrier to capture without light. Any error in HSE06's gap passes into these energies.", "No run was made at a negative charge, since the search stops where PBEsol shows no level of the defect's own for more electrons, so such a state isn't ruled out.", "At a charge of +1 the electron is loosely trapped. In our tests such ones came out up to 1.1 eV deeper than in HSE06, so that charge's energy and levels aren't settled.", "These numbers aren't settled, and are only for information. The charges that came out stable are +2, +1 and 0. With the Fermi level at the valence-band top, the formation energy came out at 0.16 eV at a charge of +1. A localised carrier's energy is from an orbital of the distorted cell without it, and moves with its band edge from r²SCAN to HSE06. Counted from the valence-band top, the runs put the level (+2/+1) at 4.16 eV and the level (+1/0) at 4.24 eV.", "O₂ is taken as no richer than at 1000 K and 1 bar, and all else is at 0 K. With the Fermi level less than 2.00 eV above the valence-band top its energy is below zero, so it would form until it had pushed the Fermi level back.", "The remaining notes are on the crystal's structure and ground state.", "The crystal's relaxation began in space group P3 with 42 atoms in the primitive cell, and ended within 0.03 Å of the higher symmetry of space group P321."]}, "run_times": {"this_property": ["Our DFT code, r²SCAN single point, 6 runs: from 29 s (85 atoms, 1 k-point) to 75 s (84 atoms, 1 k-point) on 4 vCPUs, summing to 5.0 min.", "Our DFT code, r²SCAN single point (42 atoms, 81 k-points): 27 s on 16 vCPUs (AMD EPYC).", "Our DFT code, HSE06 single point with band energies (42 atoms, 16 k-points, bands at 2 k-points): 5.9 min on 16 vCPUs (AMD EPYC).", "Our DFT code, r²SCAN single point with band energies (42 atoms, 45 k-points, bands at 4 k-points): 21 s on 16 vCPUs (AMD EPYC).", "Our DFT code, r²SCAN single point with band energies (42 atoms, 45 k-points, bands at 12 k-points): 2.6 min on 4 vCPUs (Intel Xeon).", "Our DFT code, r²SCAN DFPT Γ-point phonons, permittivity and Born charges with their ground state (42 atoms, 20 k-points, further k-points of its own for the field's response): 5.1 min on 16 vCPUs (AMD EPYC).", "pydefect, finite-size charge corrections, 13 runs: 2 to 4 s each on 4 vCPUs (AMD EPYC), summing to 38 s.", "Its runs, timed or not, include those on the perfect crystal, and any on an element, but not those behind its hull of competing phases."]}}